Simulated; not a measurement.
{"formula": "Cs2CrNp2S6", "space_group": "C2/m", "property": "electric field gradients and quadrupole couplings", "method": {"name": "r²SCAN+rVV10", "program": "dft", "known_error": "In our tests on 74 crystals, none a known magnet or with a U, 83 quadrupole couplings lay typically 10% from the measured ones, but small ones can be far off, and in four salts with nearly degenerate d orbitals Fe's Mössbauer splittings were mostly 1.6 to 3 times too large."}, "notes": ["The gradients are for atoms at rest. Vzz is the tensor's principal value of largest size. A coupling is the size of eQVzz/h, for the isotope's tabulated quadrupole moment Q (Stone, IAEA, INDC(NDS)-0833, 2021). A site's number counts its element's sites in the structure's order.", "Spin–orbit coupling is left out, which can move the gradients at and beside Np. In our tests it moved some heavy elements' by next to nothing, and Bi's in Bi₂Se₃ by over half.", "The remaining notes are on the crystal's structure and ground state.", "A partly filled 5f shell has several states in r²SCAN, and a calculation can end in one that is up to 0.1 eV per atom above the lowest, with another gap and another ranking of the magnetic orders.", "The ground state's moments on neptunium are the spins alone, without the orbital moments that spin–orbit coupling brings. The real moments on neptunium, and their order, may be quite different, or they may vanish.", "r²SCAN puts the filled 5f levels of neptunium too high and the empty ones too low, so the real gap may be much wider than r²SCAN's.", "r²SCAN+rVV10 can choose the wrong magnetic order, or give one to a crystal that really has none."], "caution": "The crystal's structure or ground state is in some doubt; see the notes after the results.", "values": {"sites": {"Cs": {"Vzz_1e21_V_per_m2": -15.3, "asymmetry": 0.11, "isotope": "133Cs", "quadrupole_coupling_size_MHz": 1.27, "highest_NQR_line_MHz": 0.271}, "Cr": {"Vzz_1e21_V_per_m2": -0.9, "asymmetry": 0.42, "isotope": "53Cr", "quadrupole_coupling_size_MHz": 3.26, "highest_NQR_line_MHz": 1.68}, "Np": {"Vzz_1e21_V_per_m2": null}, "S1": {"Vzz_1e21_V_per_m2": 5.42, "asymmetry": 0.17, "Vzz_axis": "towards a neighbouring Cr", "isotope": "33S", "quadrupole_coupling_size_MHz": 9.1, "highest_NQR_line_MHz": 4.57}, "S2": {"Vzz_1e21_V_per_m2": 5.5, "asymmetry": 0.18, "Vzz_axis": "towards a neighbouring Cr", "isotope": "33S", "quadrupole_coupling_size_MHz": 9.23, "highest_NQR_line_MHz": 4.64}}}, "structure": {"cell": {"a": 6.822, "b": 11.577, "c": 8.465, "beta": 105.89}, "sites": [["Cs", "4g", 0, 0.171, 0], ["Cr", "2c", 0, 0, 0.5], ["Np", "4h", 0, 0.3319, 0.5], ["S", "4i", 0.2437, 0, 0.3277], ["S", "8j", 0.216, 0.1527, 0.6747]], "relaxed_in": "r²SCAN+rVV10", "starting_structure": "a calculated one from the Alexandria database"}, "ground_state": {"method": "r²SCAN+rVV10", "program": "dft", "energy_above_hull_meV_per_atom": null, "magnetic_order": "ferromagnetic", "kind_of_order_is_decided_in_this_method": false}, "notes_on_the_results": {"notes": ["In 10²¹ V/m², Vzz comes out as +22.5 (asymmetry 0.48) at Np. That isn't given as a value, since the f shell may be partly filled, and this calculation can't be relied on for which of its orbitals are filled.", "By Löwdin's projections, S1's p orbital along the axis of Vzz holds 1.51 electrons, and the two across it 1.56 each on average; S2's p orbital along the axis of Vzz holds 1.50 electrons, and the two across it 1.57 each on average. These counts move charge from anions to cations, so they compare only between sites with like neighbours, and to about 0.03 electron. In our tests an imbalance of under 0.2 electron followed the gradient poorly.", "The gradients are those of the magnetic state, whose order, uneven filling of the orbitals or slight distortion can give a site a gradient or an asymmetry that the structure's symmetry forbids. Where it makes a site's atoms differ, the largest is given. Vzz runs from +5.33 to +5.50 at S2, from −15.3 to −14.6 at Cs and from +19.8 to +22.5 at Np. An NQR line leaves out the hyperfine field of that order, which would split it.", "The remaining notes are on the crystal's structure and ground state.", "The magnetic order is undecided, since the lowest states are too close to rank with confidence.", "An order of the f orbitals shifts atoms by up to 0.05 Å, which is averaged out in the structure that is given.", "The d and f electrons can settle in several states here, and a plain start needn't reach the lowest. So after a first relaxation and search of the magnetic orders, the DFT code searched for it, on coarse settings and with no symmetry imposed. The r²SCAN+rVV10 structure and order were then found again, starting from that search's orbitals, which may have less symmetry than the structure that is given. A lower state may still exist, as in a larger cell. The crystal isn't compared with competing phases, since their orbitals weren't searched in that way. The ground state wasn't run with spin–orbit coupling, since such a run can't be started from chosen orbitals here."]}, "run_times": {"this_property": ["r²SCAN+rVV10 single point with electric field gradients (11 atoms, 144 k-points, spin-polarised): 7.5 min on 4 vCPUs (Intel Xeon).", "r²SCAN+rVV10 single point (11 atoms, 144 k-points, spin-polarised): 6.3 min on 4 vCPUs (Intel Xeon).", "Together these used 56 vCPU-minutes."]}}